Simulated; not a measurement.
{"material": "amorphous Ta₂O₅ on monolayer MoTe₂", "family": "amorphous insulators on monolayer channels", "design": {"channel": "MoTe2", "host": "Ta", "guest": null, "share": 0.1, "nitrogen": 0}, "what": "one periodic stack of amorphous Ta₂O₅ and monolayer MoTe₂, with two interfaces", "formula": "Mo12Ta38H8O99Te24", "method": "A stack is periodic, with one perfect trigonal prismatic sheet of 12 formula units between the two faces of a film of the insulator. The film was melted and quenched alone by the learned potential PET-MAD, with every mass set to 25 u, and four hydrogens on each face, which extra anions balance (two H₂O in an oxide). Restraints kept it within 21 Å, the anions apart, and each hydrogen on an anion near its face. That potential, with D3's dispersion, laid the sheet on the film and set the stack's height. Then r²SCAN+rVV10 relaxed its atoms for up to about eight steps at Γ, and r²SCAN at one other k-point lined up the sheet and the film's middle by the potentials at their atoms. The insulator's edges are medians over 6 cells of the glass alone, which PET-MAD quenched and r²SCAN relaxed. They are from PBE0 with 1/ε∞ of exact exchange, in one snapshot of PET-MAD's zero-point and 300 K vibrations. The sheet is cut from the 2H crystal, as r²SCAN+rVV10 relaxes that. Its edges are the free sheet's in HSE06, each moved as spin–orbit coupling moves r²SCAN's. The code is our DFT code, but for the crystal, the spin–orbit shifts and the glass's ε∞, which are VASP's.", "check_against_measurements": {"summary": "This method failed its check, against 20 barriers for holes by photoemission on MoS₂ and WS₂ of one or more layers. A change of insulator was 1.31 eV off (root mean square), where 0.5 was allowed and predicting no change gives 1.28. The values were 1.0 eV off, and the worst, one each of TiO₂ and ZnO, 2.5 eV. Three changes of channel on silica were 0.95 eV off, against 0.57. Six conduction edges by internal photoemission were from 0.4 eV too low to 1.4 eV too high. These figures are from before hydrogen was tethered to the anions in the melt. The channel's gap, which the barrier for electrons subtracts, is unchecked, as are the density, the permittivity and the bonds.", "properties": {}}, "caveats": ["The barriers rest on the dipoles of the film's faces, which the potential and the assumed amount of hydrogen set, and the standard errors leave that out. The potential feels no long-range field, and nothing keeps a film unpolarised. So a stack's barriers are for the film's middle, between faces whose own can differ by 2 eV. An insulator that is grown on a sheet may meet it quite differently, and its screening of the sheet's gap isn't included.", "A stack has a gap if r²SCAN gives it over 0.3 eV at its one k-point. The others are averaged in, and the mean is unsound if they are the majority.", "By our own rule, a cell is partly crystallised if its cations' strongest Bragg peak is over half a perfect crystal's. Glassy ones have 0.15 to 0.4 of it, and some lie between.", "The hybrid's gaps of these glasses can miss those of real films by about 2 eV either way. Silica's is 9.9 eV against a measured 8.9 (Afanas'ev and Stesmans, 2000).", "The quick quench leaves defects in some films, such as molecules of water, or silicon with under four anions."], "this_stack": {"electron_barrier_ev": 0.352, "hole_barrier_ev": 3.954, "r2scan_gap_at_one_k_point_ev": 1.103}, "mean_of_all_stacks": {"electron_barrier_ev": 0.472, "hole_barrier_ev": 3.834, "percent_with_a_gap": 100.0}, "partly_crystallised": false, "strongest_bragg_peak_of_the_cations": 0.253, "closest_pair_across_without_hydrogen": {"atoms": "Te–O", "angstrom": 3.05}, "hydrogens_on_no_anion": 0, "quench_ps": 14.1, "structure_from_learned_potential": {"lattice_angstrom": [[12.271, 0.0, 0.0], [-6.135, 10.627, 0.0], [0.0, 0.0, 26.505]], "sites_fractional": [["Mo", 0.1844, 0.6935, 0.0739], ["Te", 0.8524, 0.3601, 0.0052], ["Te", 0.8513, 0.3604, 0.1415], ["Mo", 0.3512, 0.0261, 0.0729], ["Te", 0.0184, 0.6938, 0.006], ["Te", 0.0175, 0.6932, 0.1416], ["Mo", 0.1842, 0.1919, 0.0738], ["Te", 0.8487, 0.8589, 0.0079], ["Te", 0.8517, 0.8596, 0.1426], ["Mo", 0.3499, 0.5261, 0.0748], ["Te", 0.0166, 0.1917, 0.0062], ["Te", 0.0189, 0.1939, 0.1419], ["Mo", 0.5182, 0.8601, 0.0744], ["Te", 0.1846, 0.5263, 0.0064], ["Te", 0.1831, 0.5273, 0.1423], ["Mo", 0.519, 0.3626, 0.072], ["Te", 0.1841, 0.0257, 0.0055], ["Te", 0.186, 0.0258, 0.1415], ["Mo", 0.6839, 0.6921, 0.0752], ["Te", 0.3492, 0.36, 0.0057], ["Te", 0.3521, 0.3589, 0.1412], ["Mo", 0.8507, 0.0272, 0.0751], ["Te", 0.5171, 0.6906, 0.0079], ["Te", 0.5171, 0.6933, 0.1426], ["Mo", 0.6863, 0.194, 0.0728], ["Te", 0.3522, 0.859, 0.0058], ["Te", 0.3506, 0.8603, 0.1418], ["Mo", 0.8514, 0.5268, 0.0735], ["Te", 0.5185, 0.193, 0.0051], ["Te", 0.5197, 0.1976, 0.1381], ["Mo", 0.0184, 0.8601, 0.074], ["Te", 0.6862, 0.529, 0.0054], ["Te", 0.6844, 0.5249, 0.1417], ["Mo", 0.018, 0.36, 0.074], ["Te", 0.6855, 0.0259, 0.0063], ["Te", 0.6835, 0.0277, 0.1423], ["O", 0.2757, 0.4638, 0.3447], ["O", 0.0069, 0.7941, 0.4425], ["O", 0.7798, 0.9711, 0.8784], ["O", 0.6738, 0.2888, 0.634], ["Ta", 0.1406, 0.5442, 0.7095], ["O", 0.6787, 0.9389, 0.702], ["Ta", 0.6399, 0.5747, 0.7982], ["Ta", 0.6603, 0.1137, 0.3961], ["O", 0.5803, 0.3641, 0.3125], ["O", 0.1563, 0.0167, 0.4099], ["O", 0.1431, 0.6656, 0.5043], ["O", 0.5619, 0.8542, 0.9125], ["O", 0.6211, 0.6643, 0.852], ["O", 0.7214, 0.3097, 0.5166], ["O", 0.5319, 0.0781, 0.7454], ["Ta", 0.1106, 0.2757, 0.7831], ["O", 0.9292, 0.1093, 0.7663], ["O", 0.5191, 0.9337, 0.2661], ["Ta", 0.3416, 0.6007, 0.7892], ["Ta", 0.6252, 0.8315, 0.8487], ["O", 0.7196, 0.8725, 0.2888], ["O", 0.8616, 0.0986, 0.5457], ["O", 0.4736, 0.7136, 0.3677], ["Ta", 0.5356, 0.9248, 0.7332], ["Ta", 0.9739, 0.1612, 0.3933], ["O", 0.3235, 0.9344, 0.4991], ["Ta", 0.6627, 0.6437, 0.4223], ["O", 0.1382, 0.2422, 0.5735], ["O", 0.872, 0.8851, 0.5497], ["O", 0.4849, 0.5569, 0.7644], ["O", 0.6462, 0.4435, 0.5584], ["O", 0.0239, 0.7904, 0.3351], ["O", 0.4898, 0.5601, 0.4494], ["O", 0.2658, 0.5271, 0.5135], ["O", 0.4036, 0.2491, 0.4103], ["O", 0.4238, 0.8874, 0.3526], ["O", 0.4005, 0.409, 0.5763], ["Ta", 0.4404, 0.561, 0.3228], ["Ta", 0.5129, 0.2388, 0.3603], ["O", 0.2555, 0.1412, 0.6279], ["O", 0.0296, 0.2874, 0.3411], ["O", 0.2141, 0.1017, 0.5104], ["O", 0.0642, 0.3636, 0.7386], ["O", 0.8097, 0.7641, 0.3847], ["Ta", 0.8572, 0.0539, 0.7024], ["O", 0.7234, 0.3398, 0.7346], ["O", 0.6421, 0.2671, 0.4059], ["O", 0.7583, 0.6745, 0.6083], ["Ta", 0.926, 0.7775, 0.575], ["Ta", 0.7938, 0.4852, 0.5015], ["O", 0.5528, 0.0767, 0.5587], ["Ta", 0.1165, 0.4613, 0.3653], ["Ta", 0.5951, 0.5456, 0.5987], ["O", 0.7199, 0.5414, 0.4517], ["O", 0.3975, 0.8019, 0.5656], ["O", 0.4206, 0.796, 0.4603], ["O", 0.7197, 0.6558, 0.7382], ["O", 0.2516, 0.4176, 0.8096], ["Ta", 0.4408, 0.5059, 0.692], ["Ta", 0.3971, 0.9836, 0.2977], ["Ta", 0.5753, 0.2471, 0.7679], ["O", 0.4267, 0.7574, 0.7497], ["O", 0.9882, 0.9566, 0.8936], ["Ta", 0.1576, 0.8141, 0.4806], ["O", 0.4417, 0.8844, 0.6695], ["O", 0.4355, 0.6978, 0.8431], ["O", 0.5976, 0.933, 0.8032], ["O", 0.5869, 0.4033, 0.8005], ["O", 0.2302, 0.6452, 0.3337], ["O", 0.8313, 0.1874, 0.4056], ["Ta", 0.4021, 0.5029, 0.5107], ["Ta", 0.5644, 0.8513, 0.3131], ["O", 0.9669, 0.4837, 0.6915], ["O", 0.9893, 0.7532, 0.7295], ["Ta", 0.246, 0.17, 0.4438], ["O", 0.5679, 0.0441, 0.4538], ["Ta", 0.286, 0.2282, 0.5632], ["O", 0.0465, 0.3722, 0.4299], ["O", 0.0388, 0.1899, 0.8456], ["O", 0.217, 0.9937, 0.7094], ["O", 0.2111, 0.5914, 0.6399], ["O", 0.957, 0.1348, 0.6467], ["Ta", 0.1262, 0.8331, 0.6838], ["Ta", 0.9242, 0.0086, 0.8383], ["O", 0.8871, 0.9133, 0.7031], ["O", 0.0377, 0.6191, 0.2533], ["O", 0.2179, 0.5758, 0.4233], ["O", 0.2389, 0.847, 0.2864], ["O", 0.7754, 0.8629, 0.8], ["O", 0.4328, 0.2289, 0.7283], ["O", 0.4924, 0.6194, 0.6409], ["O", 0.9007, 0.3088, 0.6177], ["O", 0.0046, 0.9362, 0.7982], ["O", 0.0756, 0.8453, 0.5364], ["O", 0.5722, 0.1235, 0.3344], ["O", 0.4389, 0.2157, 0.5612], ["O", 0.8281, 0.6651, 0.8168], ["Ta", 0.988, 0.8723, 0.3847], ["O", 0.3604, 0.0981, 0.3319], ["Ta", 0.6004, 0.2449, 0.5691], ["O", 0.8029, 0.1832, 0.7036], ["O", 0.1722, 0.1819, 0.7494], ["O", 0.1855, 0.5933, 0.7806], ["O", 0.0069, 0.8314, 0.6364], ["Ta", 0.2783, 0.1761, 0.698], ["Ta", 0.8812, 0.8078, 0.7559], ["O", 0.4817, 0.6871, 0.275], ["Ta", 0.8196, 0.3264, 0.6752], ["Ta", 0.481, 0.9297, 0.5116], ["O", 0.4385, 0.44, 0.2743], ["O", 0.0271, 0.368, 0.5343], ["Ta", 0.0981, 0.4917, 0.4848], ["Ta", 0.3371, 0.7466, 0.3987], ["O", 0.8931, 0.0377, 0.4521], ["O", 0.9641, 0.02, 0.3606], ["Ta", 0.0974, 0.6849, 0.312], ["O", 0.8871, 0.6159, 0.5464], ["O", 0.9325, 0.4897, 0.4731], ["O", 0.5577, 0.4605, 0.6645], ["O", 0.2148, 0.8362, 0.6198], ["O", 0.1883, 0.7263, 0.7053], ["O", 0.3093, 0.3412, 0.6799], ["Ta", 0.9787, 0.2295, 0.5815], ["Ta", 0.3165, 0.767, 0.627], ["Ta", 0.7886, 0.9376, 0.5033], ["O", 0.6334, 0.9205, 0.5194], ["O", 0.5522, 0.6227, 0.5449], ["O", 0.2976, 0.5331, 0.715], ["O", 0.7093, 0.7806, 0.467], ["O", 0.0052, 0.5197, 0.3506], ["O", 0.3248, 0.3273, 0.4921], ["O", 0.5785, 0.5709, 0.3588], ["O", 0.137, 0.2241, 0.4221], ["O", 0.2154, 0.7965, 0.4122], ["O", 0.4381, 0.0784, 0.2358], ["O", 0.5952, 0.2001, 0.8343], ["O", 0.6619, 0.973, 0.3648], ["H", 0.3769, 0.3905, 0.2492], ["H", 0.5065, 0.0741, 0.2201], ["H", 0.5339, 0.3946, 0.2916], ["H", 0.7976, 0.9261, 0.3062], ["H", 0.5928, 0.1212, 0.8401], ["H", 0.9477, 0.9489, 0.9257], ["H", 0.4719, 0.7992, 0.9138], ["H", 0.8572, 0.696, 0.8504]]}, "structure_after_r2scan": {"lattice_angstrom": [[12.271, 0.0, 0.0], [-6.135, 10.627, 0.0], [0.0, 0.0, 26.505]], "sites_fractional": [["Mo", 0.1582, 0.7353, 0.0767], ["Te", 0.8286, 0.4065, 0.0094], ["Te", 0.8274, 0.4057, 0.1445], ["Mo", 0.3272, 0.0735, 0.0766], ["Te", 0.9938, 0.7389, 0.0088], ["Te", 0.9941, 0.739, 0.1451], ["Mo", 0.1593, 0.2356, 0.0773], ["Te", 0.8265, 0.9055, 0.0106], ["Te", 0.8281, 0.906, 0.1446], ["Mo", 0.3241, 0.5712, 0.0781], ["Te", 0.9942, 0.2383, 0.0091], ["Te", 0.9939, 0.2385, 0.1452], ["Mo", 0.4962, 0.9065, 0.0769], ["Te", 0.1604, 0.571, 0.0087], ["Te", 0.1595, 0.5719, 0.1461], ["Mo", 0.4968, 0.4091, 0.076], ["Te", 0.1617, 0.0726, 0.0086], ["Te", 0.1619, 0.071, 0.1457], ["Mo", 0.6601, 0.7364, 0.0775], ["Te", 0.3256, 0.4053, 0.0096], ["Te", 0.3275, 0.4046, 0.1439], ["Mo", 0.8266, 0.074, 0.077], ["Te", 0.491, 0.7344, 0.0115], ["Te", 0.4942, 0.7394, 0.1454], ["Mo", 0.6606, 0.2387, 0.0763], ["Te", 0.3275, 0.9046, 0.0095], ["Te", 0.3254, 0.9033, 0.1433], ["Mo", 0.8268, 0.5735, 0.077], ["Te", 0.4945, 0.24, 0.0085], ["Te", 0.4951, 0.2432, 0.1433], ["Mo", 0.9967, 0.9066, 0.0769], ["Te", 0.6622, 0.5738, 0.0081], ["Te", 0.6613, 0.5724, 0.1456], ["Mo", 0.9958, 0.4059, 0.0772], ["Te", 0.6607, 0.0726, 0.0082], ["Te", 0.6607, 0.0735, 0.1448], ["O", 0.2887, 0.4455, 0.3465], ["O", 1.0, 0.7503, 0.4391], ["O", 0.7868, 0.9814, 0.8737], ["O", 0.6855, 0.2759, 0.6327], ["Ta", 0.1476, 0.5391, 0.7081], ["O", 0.6883, 0.9333, 0.6986], ["Ta", 0.649, 0.5719, 0.7984], ["Ta", 0.67, 0.0985, 0.3934], ["O", 0.5636, 0.3325, 0.3148], ["O", 0.1523, 0.9783, 0.4227], ["O", 0.1485, 0.6518, 0.499], ["O", 0.5745, 0.862, 0.9089], ["O", 0.6271, 0.6631, 0.8501], ["O", 0.724, 0.2989, 0.5149], ["O", 0.5434, 0.0758, 0.7418], ["Ta", 0.1183, 0.2749, 0.7844], ["O", 0.9402, 0.1067, 0.7666], ["O", 0.5318, 0.9192, 0.2651], ["Ta", 0.3528, 0.5997, 0.7867], ["Ta", 0.6337, 0.8326, 0.8463], ["O", 0.7301, 0.8535, 0.2912], ["O", 0.8673, 0.0797, 0.5483], ["O", 0.4861, 0.6945, 0.3684], ["Ta", 0.5454, 0.9217, 0.7292], ["Ta", 0.977, 0.1456, 0.3933], ["O", 0.3319, 0.924, 0.4924], ["Ta", 0.6593, 0.6301, 0.421], ["O", 0.1467, 0.24, 0.5754], ["O", 0.8778, 0.8659, 0.5385], ["O", 0.493, 0.553, 0.763], ["O", 0.651, 0.4326, 0.5583], ["O", 0.034, 0.7746, 0.3338], ["O", 0.4876, 0.5364, 0.4482], ["O", 0.2643, 0.5067, 0.5122], ["O", 0.3921, 0.2162, 0.4122], ["O", 0.4314, 0.8641, 0.3499], ["O", 0.4057, 0.399, 0.577], ["Ta", 0.4495, 0.5407, 0.3203], ["Ta", 0.5021, 0.2062, 0.3619], ["O", 0.2485, 0.1254, 0.6308], ["O", 0.0504, 0.2673, 0.3404], ["O", 0.2162, 0.0846, 0.5185], ["O", 0.0699, 0.3611, 0.739], ["O", 0.8142, 0.7431, 0.3838], ["Ta", 0.8665, 0.047, 0.7032], ["O", 0.7323, 0.3354, 0.7332], ["O", 0.6306, 0.2378, 0.4083], ["O", 0.7644, 0.6685, 0.6034], ["Ta", 0.935, 0.7664, 0.5698], ["Ta", 0.7986, 0.474, 0.4997], ["O", 0.5544, 0.0669, 0.5553], ["Ta", 0.1278, 0.4426, 0.3633], ["Ta", 0.6018, 0.5381, 0.5972], ["O", 0.7221, 0.5351, 0.4535], ["O", 0.3941, 0.7917, 0.5634], ["O", 0.4287, 0.7826, 0.4582], ["O", 0.7286, 0.6554, 0.7393], ["O", 0.2592, 0.419, 0.8095], ["Ta", 0.4488, 0.5014, 0.6908], ["Ta", 0.4058, 0.9623, 0.2942], ["Ta", 0.585, 0.2426, 0.7673], ["O", 0.4387, 0.7513, 0.7445], ["O", 0.9802, 0.9448, 0.8961], ["Ta", 0.163, 0.7994, 0.4736], ["O", 0.45, 0.8819, 0.6659], ["O", 0.4448, 0.7002, 0.8397], ["O", 0.6043, 0.9292, 0.7988], ["O", 0.5955, 0.3993, 0.7985], ["O", 0.24, 0.6233, 0.3314], ["O", 0.8419, 0.1896, 0.3898], ["Ta", 0.4016, 0.4836, 0.5103], ["Ta", 0.5734, 0.8336, 0.3121], ["O", 0.9741, 0.4815, 0.6909], ["O", 0.9961, 0.7469, 0.7282], ["Ta", 0.2427, 0.1426, 0.4503], ["O", 0.5945, 0.0279, 0.4556], ["Ta", 0.2905, 0.2159, 0.5679], ["O", 0.053, 0.3508, 0.4283], ["O", 0.0496, 0.1895, 0.8465], ["O", 0.2196, 0.9857, 0.7105], ["O", 0.2157, 0.5844, 0.6388], ["O", 0.9656, 0.1268, 0.6476], ["Ta", 0.1305, 0.8286, 0.6812], ["Ta", 0.933, 0.0083, 0.84], ["O", 0.9016, 0.9101, 0.7046], ["O", 0.0372, 0.6022, 0.2535], ["O", 0.2222, 0.557, 0.422], ["O", 0.2498, 0.8229, 0.282], ["O", 0.7864, 0.8622, 0.7998], ["O", 0.4387, 0.2199, 0.729], ["O", 0.4993, 0.613, 0.6389], ["O", 0.9169, 0.3043, 0.6193], ["O", 0.0144, 0.9319, 0.8003], ["O", 0.0825, 0.8302, 0.531], ["O", 0.5754, 0.1025, 0.334], ["O", 0.4443, 0.2066, 0.5689], ["O", 0.8363, 0.6613, 0.8181], ["Ta", 0.9898, 0.8454, 0.3852], ["O", 0.3559, 0.057, 0.337], ["Ta", 0.6067, 0.2351, 0.5691], ["O", 0.8142, 0.1787, 0.7046], ["O", 0.1835, 0.1826, 0.752], ["O", 0.1976, 0.5952, 0.7775], ["O", 0.0105, 0.822, 0.6325], ["Ta", 0.283, 0.1688, 0.7004], ["Ta", 0.8941, 0.8051, 0.758], ["O", 0.4857, 0.6701, 0.2749], ["Ta", 0.8304, 0.3206, 0.6755], ["Ta", 0.4854, 0.9181, 0.509], ["O", 0.4434, 0.4261, 0.2691], ["O", 0.0237, 0.3498, 0.5316], ["Ta", 0.0984, 0.4736, 0.4822], ["Ta", 0.3473, 0.7255, 0.3962], ["O", 0.8674, 0.0352, 0.4503], ["O", 0.9724, 0.9999, 0.3659], ["Ta", 0.1058, 0.6674, 0.3106], ["O", 0.8936, 0.6001, 0.5463], ["O", 0.9346, 0.473, 0.4703], ["O", 0.5685, 0.4584, 0.664], ["O", 0.2219, 0.8354, 0.6177], ["O", 0.1961, 0.7234, 0.7019], ["O", 0.3212, 0.3337, 0.6787], ["Ta", 0.9844, 0.2178, 0.5815], ["Ta", 0.3197, 0.7615, 0.6258], ["Ta", 0.7813, 0.924, 0.5025], ["O", 0.6293, 0.8961, 0.5277], ["O", 0.5534, 0.6087, 0.5423], ["O", 0.3028, 0.5232, 0.7131], ["O", 0.7017, 0.7735, 0.461], ["O", 0.0159, 0.5004, 0.349], ["O", 0.3296, 0.3068, 0.4941], ["O", 0.5862, 0.551, 0.3574], ["O", 0.1287, 0.1901, 0.4298], ["O", 0.2237, 0.7771, 0.4071], ["O", 0.4503, 0.0776, 0.2394], ["O", 0.6086, 0.1949, 0.8321], ["O", 0.6672, 0.9539, 0.3653], ["H", 0.4167, 0.4194, 0.2342], ["H", 0.5273, 0.1007, 0.2212], ["H", 0.5233, 0.3587, 0.2889], ["H", 0.8085, 0.9033, 0.309], ["H", 0.61, 0.119, 0.8406], ["H", 0.9391, 0.9373, 0.9285], ["H", 0.4859, 0.8026, 0.9136], ["H", 0.8638, 0.6891, 0.8523]]}, "definitions": "The barrier for holes is the channel's valence edge less the insulator's, and that for electrons is the insulator's conduction edge less the channel's. By our own rule, the glass's valence edge passes over one filled level for every 20 anions, which in oxides usually puts it 0.2 to 0.7 eV under the highest, and with nitrogen can put it further. Its conduction edge passes over up to as many empty levels that are spread over fewer than ten atoms.", "run_times": ["r²SCAN and HSE06 on the channel in our DFT code, 2 runs (3 to 12 atoms): 17 to 235 s each on 16 vCPUs (AMD EPYC, Intel Xeon).", "melt, quench and vibrations of the glass with PET-MAD, 6 runs (98 atoms): 900 to 1,981 s each on 4 vCPUs (AMD EPYC, Intel Xeon).", "r²SCAN relaxation of the glass in our DFT code, 6 runs (98 atoms): 135 to 507 s each on 16 vCPUs (AMD EPYC, Intel Xeon).", "levels of the glass in our DFT code, once with HSE06 and twice with dielectric-dependent PBE0, 6 runs (98 atoms): 205 to 414 s each on 16 vCPUs (AMD EPYC).", "melt and quench of the film with PET-MAD, 16 runs (145 atoms): 1,955 to 2,826 s each on 4 vCPUs (AMD EPYC).", "relaxation of the sheet on the film with PET-MAD and D3, 16 runs (181 atoms): 426 to 715 s each on 4 vCPUs (AMD EPYC).", "r²SCAN+rVV10 relaxation of the stack in our DFT code, 16 runs (181 atoms): 100 to 354 s each on 16 vCPUs (AMD EPYC, Intel Xeon)."]}